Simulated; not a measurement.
{"formula": "InCrCl4", "space_group": "C2/c", "property": "magnetocrystalline anisotropy and orbital moments", "method": {"name": "r²SCAN with spin–orbit coupling, in the projected form, by second variation", "program": "dft", "known_error": "On insulators with first-row d³ or high-spin d⁵ ions in our tests, it missed the measured anisotropy by up to 0.35 meV per magnetic atom. On eight of those in the DFT code, second variation missed by up to 0.13 meV, which was half of that crystal's measured value, and gave the wrong sign for one with a tiny anisotropy. r²SCAN has no unique form for spins that can tilt. On 60 random magnets with small cells, in the DFT code but with older PAW data and coarser k-meshes, the spin–orbit part in its multicollinear form, which we trust less, differed from the projected form's by a median of 21%, and had the other sign for 6. In the projected form, second variation came within 10% of self-consistent runs for 56 of the 58 of those that had both."}, "notes": ["These values belong to the calculated collinear order, which may well not be the real one, and another order would have others.", "The anisotropy is for 0 K, and includes the dipolar energy. We haven't tested the orbital moments against measurements.", "The remaining notes are on the crystal's structure and ground state.", "In our tests on five chlorides and bromides, the gap in r²SCAN with a U was up to 1.5 eV too narrow.", "r²SCAN+U+rVV10 can choose the wrong magnetic order, or give one to a crystal that really has none."], "caution": "Some of these results are doubtful; see the notes after them.", "structure": {"cell": {"a": 9.118, "b": 12.738, "c": 5.936, "beta": 114.53}, "sites": [["In", "4e", 0, 0.1521, 0.25], ["Cr", "4e", 0, 0.5727, 0.25], ["Cl", "8f", 0.1634, 0.4415, 0.177], ["Cl", "8f", 0.1547, 0.2965, 0.6862]], "relaxed_in": "r²SCAN+U+rVV10 (U = 1 eV on Cr)", "starting_structure": "a calculated one from the Alexandria database"}, "values": {"anisotropy_constant_MJ_per_m3": 0.0018, "anisotropy_energy_meV_per_magnetic_atom": 0.0018, "easy_axis": "b", "hard_axis": "[0.58 0 1]", "direction_is_clear_of_the_known_error": false, "spin_magnetisation_T": 0.22, "orbital_moments_μB": {"spins along b": {"Cr": -0.017}, "spins along [−0.86 0 1]": {"Cr": -0.017}}}, "ground_state": {"method": "r²SCAN+U+rVV10", "program": "dft", "energy_above_hull_meV_per_atom": 61, "magnetic_order": "ferromagnetic", "kind_of_order_is_decided_in_this_method": false}, "notes_on_the_results": {"notes": ["Spin–orbit coupling is added to the collinear state by second variation. In r²SCAN the spin moments within atomic spheres are Cr 2.66 μB. This calculation leaves out the U, so its moments and gap differ from the ground state's. Without spin–orbit coupling, and on a rough k-mesh, the gap is about 1.6 eV.", "The easiest direction comes out as b. Spins along [−0.86 0 1] cost 0.0018 meV per magnetic atom more, and along [0.58 0 1], the hardest, 0.0063. The barrier between the first two is K = 0.0018 MJ/m³, to within about 0.0003 from the k-points and their smearing. K is less than semilocal functionals usually miss by in an insulator, so which direction is easier isn't settled.", "In meV per magnetic atom, the energy along [−0.86 0 1] less that along b is made of +0.0076 from spin–orbit coupling in second variation and −0.0058 from the dipolar fields between the atoms (without a sample's shape). Half the change in each element's spin–orbit energy is In −0.0003, Cr +0.0061, Cl +0.0018. That splits what two elements cause together equally between them, and would add up to the first part if second order were exact.", "Orbital moments are means over a site's atoms, projected on orthogonalised (Löwdin) atomic orbitals, in second variation, and positive where parallel to the atom's spin.", "The anisotropy field 2|K|/M would be 0.0206 T and the hardness 0.21, but no field, magnetic hardness or energy product is given as a value, since K's sign isn't settled.", "The dipolar part is summed over the spin density of the run without spin–orbit coupling. It leaves out each atom's field on itself, taking an atom to be all the points that lie nearest to it.", "In its projected form, r²SCAN sees the spin density only along the direction that is being tested, so a tilt of the spins away from that direction has no exchange field.", "The finest k-mesh has 288 points, with a smearing of 0.05 eV. The directions are compared by their free energies at that smearing. The PAW data and the cutoff, of 528 eV, are the defaults of the DFT code.", "The remaining notes are on the crystal's structure and ground state.", "The crystal's relaxation moved far from the starting structure.", "The magnetic order is undecided, since the lowest states are too close to rank with confidence.", "The gap depends on the order: in r²SCAN+U+rVV10 and on the same k-points, another state, with opposed spins and no net moment, has a gap that is 0.13 eV wider."]}, "run_times": {"this_property": ["r²SCAN single point (12 atoms, 36 k-points, spin-polarised): 32 s on 4 vCPUs (Intel Xeon).", "NumPy and SciPy, dipolar sum over the spin density: 19 s on 4 vCPUs (Intel Xeon).", "r²SCAN single point with force-theorem magnetic anisotropy, continued from the converged state (12 atoms, 36 k-points, 288-point k-mesh for the non-self-consistent bands, spin-polarised): 4.0 min on 4 vCPUs (Intel Xeon).", "Together these used 19 vCPU-minutes."]}}